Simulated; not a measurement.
{"formula": "C24H36N2O6S2", "space_group": "P-1", "property": "spin–orbit splittings at the band edges", "method": {"name": "r²SCAN with spin–orbit coupling", "program": "dft", "known_error": "In our tests on 11 semiconductors with no atom heavier than tellurium, r²SCAN's split-off energies were typically 5% under the measured ones (in Carrier and Wei, arXiv:cond-mat/0403409), while its gaps are usually too narrow, and its spin splittings have had only one test against measurement (Sakano et al., arXiv:1205.3005)."}, "notes": ["The bands, and so the gap, were made self-consistent with spin–orbit coupling, with no atom moved.", "The crystal has an inversion, which with time reversal keeps every level twofold, so no band's spins are split.", "Coordinates of k are in the reciprocal axes of the conventional cell.", "The remaining notes are on the crystal's structure and ground state.", "In a crystal of molecules, the gap in r²SCAN+rVV10 was typically 35 to 45% narrower than by G₀W₀ in our tests."], "values": {"r²SCAN_gap_without_the_coupling_eV": 2.36, "r²SCAN_gap_with_the_coupling_eV": 2.36, "valence_top_at": "zone-boundary point k = (0.5, 0, 0.5)", "conduction_bottom_at": "zone-boundary point k = (0.5, 0.5, 0)", "valence_spin_splitting_meV": 0, "valence_spin_splitting_coefficient_α_eV_Å": 0, "conduction_spin_splitting_meV": 0, "conduction_spin_splitting_coefficient_α_eV_Å": 0}, "structure": {"cell": {"a": 5.613, "b": 7.469, "c": 15.014, "alpha": 77.89, "beta": 81.48, "gamma": 86.08}, "sites": [["C", "2i", 0.0119, 0.0459, 0.3512], ["C", "2i", 0.0473, 0.8087, 0.9074], ["C", "2i", 0.08, 0.0868, 0.2473], ["C", "2i", 0.1326, 0.8486, 0.805], ["C", "2i", 0.2322, 0.985, 0.3997], ["C", "2i", 0.2426, 0.4686, 0.3559], ["C", "2i", 0.2806, 0.4111, 0.5207], ["C", "2i", 0.3136, 0.3611, 0.6866], ["C", "2i", 0.329, 0.54, 0.2666], ["C", "2i", 0.3713, 0.4802, 0.4291], ["C", "2i", 0.403, 0.4296, 0.5926], ["C", "2i", 0.4444, 0.3765, 0.7544], ["H", "2i", 0.0611, 0.3128, 0.0717], ["H", "2i", 0.0613, 0.0752, 0.073], ["H", "2i", 0.0791, 0.8329, 0.6268], ["H", "2i", 0.1228, 0.0598, 0.6294], ["H", "2i", 0.071, 0.4032, 0.3727], ["H", "2i", 0.1104, 0.3429, 0.5361], ["H", "2i", 0.1652, 0.9639, 0.2252], ["H", "2i", 0.1411, 0.2967, 0.7044], ["H", "2i", 0.1859, 0.7564, 0.0307], ["H", "2i", 0.2183, 0.1905, 0.2284], ["H", "2i", 0.2221, 0.7258, 0.7842], ["H", "2i", 0.1878, 0.9478, 0.4743], ["H", "2i", 0.2664, 0.955, 0.7888], ["H", "2i", 0.2267, 0.5345, 0.2115], ["H", "2i", 0.3225, 0.8661, 0.3758], ["H", "2i", 0.3514, 0.661, 0.9504], ["H", "2i", 0.3628, 0.0933, 0.384], ["H", "2i", 0.3588, 0.8898, 0.9456], ["O", "2i", 0.08, 0.2622, 0.8753], ["O", "2i", 0.3877, 0.4292, 0.9212], ["O", "2i", 0.4772, 0.1192, 0.8986], ["N", "2i", 0.2524, 0.7768, 0.962], ["S", "2i", 0.3367, 0.2899, 0.8718]], "relaxed_in": "r²SCAN+rVV10", "starting_structure": "a measured one from the Crystallography Open Database"}, "ground_state": {"method": "r²SCAN+rVV10", "program": "dft", "energy_above_hull_meV_per_atom": 113, "magnetic_order": "none"}, "notes_on_the_results": {"notes": ["Without the coupling, neither edge is a threefold level that lies clear of the other bands, so no split-off energy is given.", "The remaining notes are on the crystal's structure and ground state.", "Its volume ends 5% smaller than in the measured structure from which it began. The calculation leaves out thermal and zero-point expansion."]}, "run_times": {"this_property": ["r²SCAN single point, 2 runs (70 atoms): 8 s (18 k-points) and 17 s (72 k-points) on 16 vCPUs (AMD EPYC).", "r²SCAN single point with band energies, 2 runs (70 atoms, 18 k-points): 24 s (bands at 110 k-points) and 26 s (bands at 59 k-points) on 16 vCPUs (AMD EPYC).", "r²SCAN+SOC single point with band energies (70 atoms, 18 k-points, with a search for the band edges over many further k-points): 23 s on 16 vCPUs (AMD EPYC).", "Together these used 26 vCPU-minutes."]}}